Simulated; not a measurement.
{"formula": "La2Mo2O7", "space_group": "Pnnm", "property": "a calculation that gave no result", "of": {"calculation": "a search for hops in a learned potential", "settings": {"ion": "La", "by": "interstitial"}}, "method": {"name": "a search for hops in a learned potential, for the crystal as relaxed in r²SCAN+U (U = 2.7 eV on Mo)", "program": "UPET 0.3.1, and the DFT code"}, "notes": ["The remaining notes are on the crystal's structure and ground state.", "A real form can lie above another if it is made at high pressure or temperature. DFT can also misrank two forms, as r²SCAN puts rutile above anatase, and hcp Co above bcc.", "The gap in r²SCAN+U may be too narrow, but a U on Mo or W can also open a gap in a crystal that is really a metal.", "r²SCAN+U can choose the wrong magnetic order, or give one to a crystal that really has none."], "caution": "The crystal's structure or ground state is in some doubt; see the notes after the results.", "structure": {"cell": {"a": 6.041, "b": 12.414, "c": 3.929}, "sites": [["La", "4g", 0.3973, 0.3445, 0], ["Mo", "4g", 0.311, 0.0534, 0], ["O", "2a", 0, 0, 0], ["O", "4g", 0.1459, 0.201, 0], ["O", "4g", 0.2295, 0.5438, 0], ["O", "4g", 0.3882, 0.884, 0]], "relaxed_in": "r²SCAN+U (U = 2.7 eV on Mo)", "starting_structure": "a measured one from the Crystallography Open Database"}, "ground_state": {"method": "r²SCAN+U", "program": "dft", "energy_above_hull_meV_per_atom": 67, "magnetic_order": "antiferromagnetic"}, "notes_on_the_results": {"notes": ["No barrier is given for interstitial La, since the search in the learned potential failed to reach the saddle of a hop that may decide the barrier. So DFT had no sound path to calculate. The search ran in the learned potential PET-OMat, in a supercell of 88 atoms that repeats every 9.9 Å, with the crystal's lattice held. The interstitial and its saddles were then relaxed again in a cell of 264 atoms (15.7 Å), whose energies are given. The potential has no notion of charge. In PET-OMat the perfect supercell is slightly unstable: relaxed from small random shifts, its atoms end up to 0.42 Å from their sites, and its energy falls by 2.1 meV per atom, or 0.19 eV in all. The hops are those of the distorted supercell, with one of each kind standing for the rest. The interstitial can rest in several forms. Form A is at (0.14, 0.70, 0.00), with 5 O at 2.24 to 2.59 Å, 2 more O at 2.65 Å, 2 Mo at 2.93 Å and 4 La at 3.08 to 3.53 Å. Form B, which is 1.35 eV lower, is a pair of La atoms 3.12 Å apart that share one La site. Energies are counted from the interstitial's lowest form. The interstitial's lowest hops are one from form A to form A, of 3.78 Å, with its saddle at 1.49 eV in the smaller cell; one from form B to form A, in which 3 atoms move together, by 3.03, 2.64 and 1.74 Å, at 1.64 eV in the smaller cell; one from form A to form A, in which 2 atoms move together, by 2.64 and 2.63 Å, at 1.68 eV in the smaller cell; one from form B to form A, in which 3 atoms move, but not in step, by 4.03, 2.63 and 1.74 Å, at 1.74 eV; one from form B to form A, in which 2 atoms move together, by 4.16 and 1.74 Å, at 1.80 eV (0.94 in the smaller cell). A saddle that is given only for the smaller cell couldn't be followed into the larger. Of 19 candidate hops, 8 were followed to a saddle. As the potential relaxes them, without DFT, the hops that it followed to a saddle cross the crystal in the ac plane at 1.49 eV, which is at best an upper limit. That figure doesn't count as a value. Halfway along, and roughly relaxed by the potential in the smaller cell, one hop whose saddle wasn't reached lies at 0.57 eV. The search broke down there, so that is no result. Every barrier, place, length and energy here, but the perfect crystal's, comes from structures that the learned potential relaxed and DFT didn't. Fixed settings of the search for hops, unless a run says otherwise: BFGS relaxes the defect's forms to 0.015 eV/Å or for 150 steps, whichever comes first. Each hop is first relaxed halfway along, in up to 5 of the roomiest ways past the atoms in between. Only hops that may bear on a barrier, and a few more, get a band, by one of those ways. Another way gets one only if its middle lies below that band's top, so a lower way can be missed. A band starts with 5 to 9 images between its ends, and has springs of 1 eV/Å² and the improved tangent. FIRE moves it to 0.3 eV/Å or for 25 steps, and then, with its top image climbing and looser limits for the others, to 0.04 eV/Å or for 80 steps. A band that passes a resting place is split there. A top image that hasn't settled is then moved on its own, by BFGS. A hop is given up if its ends relax to other places, if over 0.12 eV/Å is left on its top image, or if an atom jumps over 2.2 Å between images. In a larger cell BFGS relaxes each form and saddle to 0.01 eV/Å or for 110 steps, with a saddle kept from moving along its unstable mode, or along its band if none is found. It counts as lost there if its fastest atom's distance to one of its 4 nearest neighbours changes by over 0.3 Å. Any band still running 120 minutes into the search is stopped, and so is any relaxation at 180 minutes. Fixed settings of the denser bands in PET-OMat: up to 12 hops that still have no saddle, and may decide the easiest path or the barrier that was asked for, get such bands from two starts, and keep the lower. Those have 7 to 35 images between their ends, whatever number the run has set, and springs of 5 eV/Å². FIRE moves them whole for up to 250 steps, and only then do their top images climb, by BFGS. They are given up 220 minutes into the search, and in this potential the search's other two limits on time are 180 minutes longer than usual. Within one search, any second potential only recalculates the energies, with no atom moved, and its figures aren't given here.", "The remaining notes are on the crystal's structure and ground state.", "The crystal lies 67 meV per atom above another structure of this formula, one built by analogy with a form of Sm₂Mo₂O₇, in space group I4_1/a.", "A U works against bonds between atoms of Mo or W, and favours moments in their place: in our tests with r²SCAN, it removed the pairs of MoO₂'s measured structure, and took the real La₂Mo₂O₇ from 9 to 67 meV per atom above the hull. This crystal has such bonds, so its energy above the hull is probably too high. Here such atoms have moments and lie near enough to bond, so those moments, the structure and any gap may be false."]}, "run_times": {"this_calculation": ["The learned potential PET-OMat, relaxations and nudged elastic bands for an interstitial's hops, then single points of the smaller cell in MACE-MPA-0 (89 atoms, at least 8 paths, minima and saddles relaxed again with 265 atoms): 2.4 h on 16 vCPUs (AMD EPYC)."]}}